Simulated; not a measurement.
{"formula": "CaCr2Al10", "space_group": "P4/nmm", "property": "electric field gradients and quadrupole couplings", "method": {"name": "r²SCAN", "program": "dft", "known_error": "In our tests on 74 crystals, none a known magnet or with a U, 83 quadrupole couplings lay typically 10% from the measured ones, but small ones can be far off, and in four salts with nearly degenerate d orbitals Fe's Mössbauer splittings were mostly 1.6 to 3 times too large."}, "notes": ["The gradients are for atoms at rest. Vzz is the tensor's principal value of largest size. A coupling is the size of eQVzz/h, for the isotope's tabulated quadrupole moment Q (Stone, IAEA, INDC(NDS)-0833, 2021). A site's number counts its element's sites in the structure's order.", "The gradients are those of the magnetic state, whose order, uneven filling of the orbitals or slight distortion can give a site a gradient or an asymmetry that the structure's symmetry forbids. Where it makes a site's atoms differ, the largest is given. An NQR line leaves out the hyperfine field of that order, which would split it.", "The remaining notes are on the crystal's structure and ground state.", "r²SCAN puts the magnetic metals Cr, Fe and Co too low in energy beside many of their compounds, so one that has been made can seem unstable, most of all where that element is among its competing phases.", "r²SCAN can give a metal moments that are too large, or that the real one lacks, and can choose the wrong order."], "caution": "Some of these results are doubtful; see the notes after them.", "structure": {"origin_choice": 2, "cell": {"a": 12.91, "c": 5.185}, "sites": [["Ca", "2a", 0.75, 0.25, 0], ["Ca", "2c", 0.25, 0.25, 0.4873], ["Cr", "8i", 0.25, 0.5091, 0.7501], ["Al", "8g", 0.0753, 0.9247, 0], ["Al", "8h", 0.136, 0.864, 0.5], ["Al", "8i", 0.25, 0.0085, 0.2523], ["Al", "8j", 0.0758, 0.0758, 0.5183], ["Al", "8j", 0.1397, 0.1397, 0.9748]], "relaxed_in": "r²SCAN", "starting_structure": "a calculated one from the Materials Project"}, "values": {"sites": {"Ca1": {"Vzz_1e21_V_per_m2": 1.04, "asymmetry": 0.0, "isotope": "43Ca", "quadrupole_coupling_size_MHz": 1.02, "highest_NQR_line_MHz": 0.219}, "Ca2": {"Vzz_1e21_V_per_m2": 0.43, "asymmetry": 0.0, "isotope": "43Ca", "quadrupole_coupling_size_MHz": 0.427, "highest_NQR_line_MHz": 0.091}, "Cr": {"Vzz_1e21_V_per_m2": -0.63, "asymmetry": 0.53, "isotope": "53Cr", "quadrupole_coupling_size_MHz": 2.3, "highest_NQR_line_MHz": 1.2}, "Al1": {"Vzz_1e21_V_per_m2": 1.99, "asymmetry": 0.52, "Vzz_axis": "at 86° to its shortest bond (to Cr)", "isotope": "27Al", "quadrupole_coupling_size_MHz": 7.06, "highest_NQR_line_MHz": 2.02}, "Al2": {"Vzz_1e21_V_per_m2": -3.64, "asymmetry": 0.5, "Vzz_axis": "towards a neighbouring Cr", "isotope": "27Al", "quadrupole_coupling_size_MHz": 12.9, "highest_NQR_line_MHz": 3.7}, "Al3": {"Vzz_1e21_V_per_m2": -2.73, "asymmetry": 0.09, "Vzz_axis": "along c (towards a neighbouring Cr)", "isotope": "27Al", "quadrupole_coupling_size_MHz": 9.68, "highest_NQR_line_MHz": 2.9}, "Al4": {"Vzz_1e21_V_per_m2": 1.97, "asymmetry": 0.5, "Vzz_axis": "at 56° to its shortest bond (to Al)", "isotope": "27Al", "quadrupole_coupling_size_MHz": 6.97, "highest_NQR_line_MHz": 2.0}, "Al5": {"Vzz_1e21_V_per_m2": 2.74, "asymmetry": 0.45, "Vzz_axis": "at 75° to its shortest bond (to Al)", "isotope": "27Al", "quadrupole_coupling_size_MHz": 9.7, "highest_NQR_line_MHz": 2.8}}}, "ground_state": {"method": "r²SCAN", "program": "dft", "energy_above_hull_meV_per_atom": 16, "magnetic_order": "antiferromagnetic"}, "notes_on_the_results": {"notes": ["By Löwdin's projections, Al2's p orbital along the axis of Vzz holds 0.86 electrons, and the two across it 0.67 each on average; Al3's p orbital along the axis of Vzz holds 0.85 electrons, and the two across it 0.71 each on average; Al5's p orbital along the axis of Vzz holds 0.67 electrons, and the two across it 0.79 each on average. These counts move charge from anions to cations, so they compare only between sites with like neighbours, and to about 0.03 electron. In our tests an imbalance of under 0.2 electron followed the gradient poorly.", "At Ca1, Ca2 and Cr, a coarser mesh of k-points may change the gradient by up to a quarter, or by 0.04 × 10²¹ V/m² where it is small.", "The remaining notes are on the crystal's structure and ground state.", "Against the structure on which the magnetic orders were first compared, the lowest one's relaxation shifts atoms by up to 0.06 Å."]}, "run_times": {"this_property": ["r²SCAN single point with electric field gradients, 2 runs (52 atoms, spin-polarised): 58 s (72 k-points) and 93 s (112 k-points) on 16 vCPUs (AMD EPYC).", "r²SCAN single point (52 atoms, 108 k-points, spin-polarised): 2.0 min on 16 vCPUs (AMD EPYC).", "Together these used 73 vCPU-minutes."]}}